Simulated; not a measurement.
{"formula": "V2Al3", "space_group": "P4/m", "property": "electric field gradients and quadrupole couplings", "method": {"name": "r²SCAN", "program": "dft", "known_error": "In our tests on 74 crystals, 83 quadrupole couplings of various elements lay typically 10% from the measured ones, and within 25% four times in five, though small ones can be far off."}, "notes": ["The gradients are for atoms at rest. Vzz is the tensor's principal value of largest size. A coupling is the size of eQVzz/h, for the isotope's tabulated quadrupole moment Q (Stone, IAEA, INDC(NDS)-0833, 2021). A site's number counts its element's sites in the structure's order."], "caution": "Some of these results are doubtful; see the notes after them.", "values": {"sites": {"V": {"Vzz_1e21_V_per_m2": 2.78, "asymmetry": 0.42, "isotope": "51V", "quadrupole_coupling_size_MHz": 3.49, "highest_NQR_line_MHz": 0.735}, "Al1": {"Vzz_1e21_V_per_m2": 2.6, "asymmetry": 0.0, "Vzz_axis": "along c", "isotope": "27Al", "quadrupole_coupling_size_MHz": 9.21, "highest_NQR_line_MHz": 2.76}, "Al2": {"Vzz_1e21_V_per_m2": -1.76, "asymmetry": 0.0, "Vzz_axis": "along c", "isotope": "27Al", "quadrupole_coupling_size_MHz": 6.22, "highest_NQR_line_MHz": 1.87}, "Al3": {"Vzz_1e21_V_per_m2": -1.81, "asymmetry": 0.84, "Vzz_axis": "along c", "isotope": "27Al", "quadrupole_coupling_size_MHz": 6.42, "highest_NQR_line_MHz": 1.74}}}, "structure": {"cell": {"a": 6.038, "c": 3.908}, "sites": [["V", "4j", 0.199, 0.3831, 0], ["Al", "1a", 0, 0, 0], ["Al", "1d", 0.5, 0.5, 0.5], ["Al", "4k", 0.1017, 0.6887, 0.5]], "relaxed_in": "r²SCAN", "starting_structure": "a calculated one from the Open Quantum Materials Database"}, "ground_state": {"method": "r²SCAN", "program": "dft", "energy_above_hull_meV_per_atom": 82, "magnetic_order": "none"}, "notes_on_the_results": {"notes": ["By Löwdin's projections, Al1's p orbital along the axis of Vzz holds 0.65 electrons, and the two across it 0.80 each on average; Al2's p orbital along the axis of Vzz holds 0.94 electrons, and the two across it 0.75 each on average; Al3's p orbital along the axis of Vzz holds 0.90 electrons, and the two across it 0.75 each on average. These counts move charge from anions to cations, so they compare only between sites with like neighbours, and to about 0.03 electron. In our tests an imbalance of under 0.2 electron followed the gradient poorly.", "At V, a coarser mesh of k-points may change the gradient by up to a quarter, or by 0.04 × 10²¹ V/m² where it is small.", "Where the asymmetry is near 1, Vzz's sign and axis say little.", "The remaining notes are on the crystal's structure and ground state.", "Another structure of this formula, one from Alexandria in space group C2/m, lies 14 meV per atom below the crystal."]}, "run_times": {"this_property": ["r²SCAN single point with electric field gradients, 2 runs (10 atoms): 10 s (1,280 k-points) and 16 s (2,744 k-points) on 16 vCPUs (Intel Xeon).", "r²SCAN single point (10 atoms, 576 k-points): 19 s on 4 vCPUs (Intel Xeon).", "Together these used 8.2 vCPU-minutes."]}}